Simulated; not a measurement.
{"formula": "Zn3TeSe2", "space_group": "Cc", "property": "Seebeck coefficient against doping and temperature", "of": {"carriers": "holes"}, "method": {"name": "Boltzmann equation at a constant relaxation time, on r²SCAN's bands with spin–orbit coupling and without rVV10", "program": "The DFT code and BoltzTraP2 26.3.1"}, "notes": ["BoltzTraP2 interpolated the bands from 211 k-points that symmetry leaves distinct, and misses further points near the edges by about 1 meV.", "Each mass is that of one parabolic band with as many holes and the same conductivity or Seebeck coefficient.", "The values without an axis are for grains of all orientations side by side. In so low a symmetry the axes are the conductivity's principal ones, which are found anew at each doping and temperature.", "While one sign of carrier conducts, the coefficient depends on how the relaxation time changes with energy, and not on its length. The second set of values has scattering in proportion to the density of states, which in doped crystals missed measurements by more, nearly always falling short, and sometimes had the wrong sign.", "The highest power factor is sought among the dopings of 10¹⁷ to 10²¹ per cm³ that give the coefficient the carriers' own sign, and leave the Fermi level within 0.5 eV of the gap.", "Doping only moves the Fermi level in the static crystal's bands, which is crude at 10²¹ per cm³. Phonon drag and polarons are left out, and whether the crystal can be so doped or so heated isn't calculated.", "The remaining notes are on the crystal's structure and ground state.", "The gap in r²SCAN+rVV10 is typically 20 to 30% too narrow, by our tests.", "With spin–orbit coupling a gap in r²SCAN+rVV10 is usually too narrow, so it needn't be nearer the real one than the gap without."], "caution": "Some of these results are doubtful; see the notes after them.", "structure": {"cell": {"a": 7.088, "b": 12.278, "c": 7.086, "beta": 109.43}, "sites": [["Zn", "4a", 0, 0.0824, 0], ["Zn", "4a", 0.0215, 0.2409, 0.5016], ["Zn", "4a", 0.0264, 0.4066, 0.0202], ["Te", "4a", 0.3911, 0.0853, 0.1315], ["Se", "4a", 0.39, 0.2541, 0.6326], ["Se", "4a", 0.3912, 0.4172, 0.1319]], "relaxed_in": "r²SCAN+rVV10", "starting_structure": "a calculated one from the Alexandria database"}, "values": {"net_doping_per_cm3": [1e+18, 1e+19, 1e+20, 1e+21], "seebeck_coefficient_microvolt_per_K": {"300 K": [458, 272, 124, 41], "600 K": [583, 387, 206, 77], "900 K": [651, 453, 263, 108]}, "seebeck_coefficient_with_scattering_by_density_of_states_microvolt_per_K": {"300 K": [350, 172, 68, 11], "600 K": [485, 292, 129, 27], "900 K": [559, 362, 180, 47]}, "seebeck_coefficient_by_axis_microvolt_per_K": {"best conducting": {"300 K": [436, 250, 114, 41], "600 K": [568, 373, 197, 75], "900 K": [641, 444, 256, 105]}, "second": {"300 K": [478, 290, 132, 44], "600 K": [597, 400, 215, 83], "900 K": [662, 464, 273, 115]}, "third": {"300 K": [490, 298, 130, 38], "600 K": [595, 398, 210, 73], "900 K": [654, 456, 263, 103]}}, "conductivity_over_relaxation_time_1e18_per_ohm_m_s": {"300 K": [0.047, 0.45, 4.1, 33], "600 K": [0.04, 0.4, 3.8, 31], "900 K": [0.036, 0.36, 3.5, 30]}, "conductivity_over_relaxation_time_by_axis_1e18_per_ohm_m_s": {"best conducting": {"300 K": [0.074, 0.69, 5.3, 39], "600 K": [0.054, 0.53, 4.9, 38], "900 K": [0.046, 0.46, 4.4, 35]}, "second": {"300 K": [0.035, 0.35, 3.5, 31], "600 K": [0.034, 0.34, 3.4, 30], "900 K": [0.033, 0.33, 3.2, 29]}, "third": {"300 K": [0.032, 0.32, 3.4, 27], "600 K": [0.032, 0.32, 3.2, 26], "900 K": [0.03, 0.3, 2.9, 24]}}, "undoped_seebeck_coefficient_microvolt_per_K": {"900 K": -617}, "undoped_seebeck_coefficient_with_scattering_by_density_of_states_microvolt_per_K": {"900 K": -899}, "undoped_seebeck_coefficient_by_axis_microvolt_per_K": {"best conducting": {"900 K": -539}, "second": {"900 K": -648}, "third": {"900 K": -669}}, "undoped_conductivity_over_relaxation_time_1e18_per_ohm_m_s": {"900 K": 0.00019}, "undoped_conductivity_over_relaxation_time_by_axis_1e18_per_ohm_m_s": {"best conducting": {"900 K": 0.0002}, "second": {"900 K": 0.00019}, "third": {"900 K": 0.00018}}, "undoped_carriers_of_each_sign_per_cm3": {"900 K": 860000000000000.0}, "fermi_level_below_the_valence_band_top_eV": {"300 K": [-0.06, 0.0, 0.09, 0.31], "600 K": [-0.2, -0.08, 0.06, 0.3], "900 K": [-0.37, -0.19, 0.0, 0.28]}, "conductivity_mass_in_electron_masses": {"300 K": [0.6, 0.62, 0.69, 0.87], "600 K": [0.7, 0.71, 0.74, 0.9], "900 K": [0.78, 0.78, 0.8, 0.95]}, "seebeck_mass_in_electron_masses": {"300 K": [0.76, 0.81, 1.0, 1.4], "600 K": [1.0, 1.0, 1.1, 1.3], "900 K": [1.1, 1.1, 1.2, 1.3]}, "highest_power_factor_over_relaxation_time_1e10_W_per_m_K2_s": {"300 K": 6.3, "600 K": 20, "900 K": 36}, "doping_at_that_power_factor_per_cm3": {"300 K": 1e+20, "600 K": 5e+20, "900 K": 6e+20}, "seebeck_coefficient_at_that_power_factor_microvolt_per_K": {"300 K": 110, "600 K": 112, "900 K": 136}, "gap_of_these_bands_eV": 1.61}, "ground_state": {"method": "r²SCAN+rVV10", "program": "dft", "energy_above_hull_meV_per_atom": 14, "magnetic_order": "none"}, "notes_on_the_results": {"notes": ["The bands have a gap of 1.61 eV, against a gap of 1.77 eV without spin–orbit coupling.", "Within 0.3 eV of their top, the valence bands have maxima at Γ (one valley) and at Γ (one valley, 0.05 eV lower).", "The undoped values hang on the gap, and the coefficient above all on the assumption that electrons and holes have the same relaxation time. At 900 K they hold only for a perfect crystal, since a real one's defects can outnumber so few carriers. At 900 K the coefficient can be tens of μV/K off, since the sums count no state over 18 kT from the Fermi level. At 300 and 600 K the gap is too wide for the sums to give them."], "on_the_method": {"known_error": "In our only tests with gaps over 1 eV in r²SCAN, on three oxides and TiCoSb, whose gaps reach 2.2 eV, it fell short of all 14 measured coefficients, typically by a third."}}, "run_times": {"this_property": ["r²SCAN single point (12 atoms, 36 k-points): 19 s on 4 vCPUs (Intel Xeon Platinum 8259CL).", "r²SCAN single point (12 atoms, 135 k-points): 13 s on 16 vCPUs (Intel Xeon).", "r²SCAN single point with band energies (12 atoms, 36 k-points, bands at 64 k-points): 9 s on 16 vCPUs (AMD EPYC).", "r²SCAN single point with band energies (12 atoms, 36 k-points, bands at 5 k-points): 10 s on 4 vCPUs (AMD EPYC).", "r²SCAN+SOC single point with band energies, 4 runs (12 atoms, 36 k-points): from 28 s (bands at 14 k-points) to 2.1 min (bands at 111 k-points) on 16 vCPUs (AMD EPYC), summing to 4.5 min.", "BoltzTraP2, band interpolation and Boltzmann transport (12 atoms, 14 bands, 211 irreducible k-points): 15 s on 4 vCPUs (Intel Xeon).", "BoltzTraP2, band interpolation and search for valleys (12 atoms, 14 bands, 211 irreducible k-points): 10 s on 4 vCPUs (Intel Xeon).", "Together these used 81 vCPU-minutes."]}}